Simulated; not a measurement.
{"formula": "CsNbO(P2O7)", "space_group": "P2_1/c", "property": "refractive index and optical absorption", "method": {"name": "r²SCAN by independent particles, moved to HSE06's gap, without excitons, local fields, phonons or spin–orbit coupling", "program": "dft", "known_error": "In our tests on 54 crystals with direct gaps over 1.2 eV, it missed the refractive index measured below the gap by 3% on average, while Abbe numbers were about a quarter too high, and absorption near the edge was often only half the measured."}, "notes": ["The onsets share the error of HSE06's gap. In our tests on 35 oxides of early transition metals to which it gave over 4 eV, HSE06's gap was always wider than the measured one, mostly an edge of absorption, by 1.0 eV on average.", "The remaining notes are on the crystal's structure and ground state.", "A real form can lie above another if it is made at high pressure or temperature. DFT can also misrank two forms, as r²SCAN puts rutile above anatase, and hcp Co above bcc.", "In a wide-gap oxide of Ti, V, Nb, Ta, Mo or W, the gap in r²SCAN is typically 0 to 15% below the measured edge of absorption, by our tests."], "caution": "The crystal's structure or ground state is in some doubt; see the notes after the results.", "structure": {"cell": {"a": 4.932, "b": 8.885, "c": 18.805, "beta": 99.81}, "sites": [["Cs", "4e", 0.1589, 0.2123, 0.4405], ["Nb", "4e", 0.3369, 0.0552, 0.1672], ["P", "4e", 0.1271, 0.1214, 0.7428], ["P", "4e", 0.1947, 0.7152, 0.8926], ["O", "4e", 0.0122, 0.1562, 0.1039], ["O", "4e", 0.0337, 0.5915, 0.8373], ["O", "4e", 0.0705, 0.5855, 0.7052], ["O", "4e", 0.2181, 0.2174, 0.2492], ["O", "4e", 0.2825, 0.6369, 0.962], ["O", "4e", 0.3621, 0.0069, 0.7514], ["O", "4e", 0.409, 0.5673, 0.602], ["O", "4e", 0.4278, 0.7279, 0.3549]], "relaxed_in": "r²SCAN", "starting_structure": "a calculated one from the Materials Project"}, "values": {"refractive_index_at_long_wavelengths": 1.65, "electronic_permittivity": 2.73, "refractive_index_at_589_nm": 1.67, "refractive_index_at_589_nm_by_polarisation": {"at 44° from a": 1.65, "along b": 1.68, "at 34° from c": 1.69}, "birefringence_at_long_wavelengths": 0.044, "birefringence_at_589_nm": 0.047, "abbe_number": 42, "onset_of_direct_absorption_at_1_per_μm_eV": 5.19, "onset_above_band_gap_eV": 0.0, "onset_of_direct_absorption_at_10_per_μm_eV": 5.45, "direct_absorption_at_589_nm_per_μm": 0, "efficiency_of_an_ideal_solar_cell_0.5_μm_thick_by_direct_absorption_percent": 0.0}, "ground_state": {"method": "r²SCAN", "program": "dft", "energy_above_hull_meV_per_atom": 15, "magnetic_order": "none"}, "notes_on_the_results": {"notes": ["Every transition is moved up by 1.21 eV, which makes the least direct gap 5.19 eV, as in HSE06. That is also its band gap.", "The transition across r²SCAN's least direct gap, at Γ, is weak: its Kane energy 2|p|²/m is 0.12 eV, as a mean over polarisations. Several states lie at each end, and the Kane energy is summed over those at one end. The first transition at that point whose mean Kane energy is 1 eV or more lies 0.54 eV higher.", "The polarisations' onsets lie close together: their spread, from where one reaches 1 per μm to where all do, is 0.04 eV.", "Up to 12 eV, the mean ε₂, smoothed by 0.1 eV, has peaks of 1.2 at 5.6 eV, 2.4 at 7.0 eV and 2.1 at 7.6 eV.", "The remaining notes are on the crystal's structure and ground state.", "The crystal lies 15 meV per atom above another structure of this formula, a measured one (COD 1521644) in space group C2/m."]}, "run_times": {"this_property": ["HSE06 single point with band energies (48 atoms, 8 k-points, bands at 5 k-points): 65 s on 32 vCPUs (Intel Xeon).", "r²SCAN single point with independent-particle optics (48 atoms, 24 k-points, 343 bands, k·p interpolation between the k-points): 2.2 min on 16 vCPUs (Intel Xeon).", "r²SCAN single point with independent-particle optics (48 atoms, 24 k-points, 1 k-point for the optics, 109 empty bands): 63 s on 16 vCPUs (Intel Xeon).", "Together these used 87 vCPU-minutes."]}}